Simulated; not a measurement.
{"formula": "TlNiInF6", "space_group": "P312", "property": "electric field gradients and quadrupole couplings", "method": {"name": "r²SCAN+U (U = 2.4 eV on Ni)", "program": "our DFT code", "known_error": "In our tests on 74 crystals, none a known magnet or with a U, 83 quadrupole couplings lay typically 10% from the measured ones, but small ones can be far off, and in four salts with nearly degenerate d orbitals Fe's Mössbauer splittings were mostly 1.6 to 3 times too large."}, "notes": ["The gradients are for atoms at rest. Vzz is the tensor's principal value of largest size. A coupling is the size of eQVzz/h, for the isotope's tabulated quadrupole moment Q (Stone, IAEA, INDC(NDS)-0833, 2021).", "Spin–orbit coupling is left out, which can move the gradients at and beside Tl and In. In our tests it moved some heavy elements' by next to nothing, and Bi's in Bi₂Se₃ by over half.", "The gradient at Ni is less sure than the known error says. In our repeats of gradients over 0.3 × 10²¹ V/m² that passed our other checks, our DFT code's and VASP's sizes differed by over a quarter at 17 of 48 sites of Ni and 12 of 44 of Ir, against 4% of all others.", "We haven't compared a gradient at Tl with measurement, so the known error doesn't cover it.", "The gradients are those of the magnetic state, whose order, uneven filling of the orbitals or slight distortion can give a site a gradient or an asymmetry that the structure's symmetry forbids. Where it makes a site's atoms differ, the largest is given. An NQR line leaves out the hyperfine field of that order, which would split it.", "The remaining notes are on the crystal's structure and ground state.", "In our tests on five chlorides and bromides, the gap in r²SCAN with a U was up to 1.5 eV too narrow. We have tested no fluoride, whose gap may be several eV too narrow.", "r²SCAN+U can choose the wrong magnetic order, or give one to a crystal that really has none."], "caution": "The crystal's structure or ground state is in some doubt; see the notes after the results.", "structure": {"cell": {"a": 5.483, "c": 5.988}, "sites": [["Tl", "1a", 0, 0, 0], ["Ni", "1d", "1/3", "2/3", 0.5], ["In", "1f", "2/3", "1/3", 0.5], ["F", "6l", 0.0097, 0.3803, 0.6863]], "relaxed_in": "r²SCAN+U (U = 2.4 eV on Ni)", "starting_structure": "a calculated one from the Alexandria database"}, "values": {"sites": {"Tl": {"Vzz_1e21_V_per_m2": -6.0, "asymmetry": 0.0}, "Ni": {"Vzz_1e21_V_per_m2": 0.43, "asymmetry": 0.0, "isotope": "61Ni", "quadrupole_coupling_size_MHz": 1.69, "highest_NQR_line_MHz": 0.847}, "In": {"Vzz_1e21_V_per_m2": 4.4, "asymmetry": 0.0, "Vzz_axis": "along c", "isotope": "115In", "quadrupole_coupling_size_MHz": 82.2, "highest_NQR_line_MHz": 13.7}, "F": {"Vzz_1e21_V_per_m2": -7.08, "asymmetry": 0.75}}}, "ground_state": {"method": "r²SCAN+U", "program": "our DFT code", "energy_above_hull_meV_per_atom": 33, "magnetic_order": "ferromagnetic", "kind_of_order_is_decided_in_this_method": false}, "notes_on_the_results": {"notes": ["By Löwdin's projections, In's p orbital along the axis of Vzz holds 0.31 electrons, and the two across it 0.34 each on average. These counts move charge from anions to cations, so they compare only between sites with like neighbours, and to about 0.03 electron. In our tests an imbalance of under 0.2 electron followed the gradient poorly.", "The remaining notes are on the crystal's structure and ground state.", "The magnetic order is undecided, since the lowest states are too close to rank with confidence.", "The gap depends on the order: in r²SCAN+U and on the same k-points, another state, with opposed spins and no net moment, has a gap that is 0.13 eV wider."]}, "run_times": {"this_property": ["Our DFT code, r²SCAN+U single point with electric field gradients (9 atoms, 384 k-points, spin-polarised): 78 s on 4 vCPUs (Intel Xeon).", "Our DFT code, r²SCAN+U single point (9 atoms, 384 k-points, spin-polarised): 1.8 min on 4 vCPUs (Intel Xeon).", "Together these used 12 vCPU-minutes."]}}